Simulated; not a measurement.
{"formula": "Mg2IrH7", "space_group": "R-3m", "property": "band gap under pressure", "method": {"name": "r²SCAN, from cells of slightly less and more volume with the shape and atoms relaxed, at 0 K", "program": "dft", "known_error": "In our tests of r²SCAN on nine mostly stiff crystals without moments, the gap's dE/d ln V was on average 1.0 eV from the measured one and its dE/dP 7 meV per GPa, though a soft crystal's error per GPa can be many times that."}, "notes": ["The slopes leave out spin–orbit coupling, which can change them.", "The remaining notes are on the crystal's structure and ground state.", "The gap in r²SCAN is typically 20 to 30% too narrow, by our tests."], "caution": "Some of these results are doubtful; see the notes after them.", "values": {"gap_slope_with_pressure_meV_per_GPa": -17.7, "gap_slope_with_log_volume_eV": 0.78, "least_direct_gap_slope_with_log_volume_eV": 0.61, "hydrostatic_bulk_modulus_GPa": 44.2}, "structure": {"cell": {"a": 4.584, "c": 16.666}, "sites": [["Mg", "6c", 0, 0, 0.3933], ["Ir", "3a", 0, 0, 0], ["H", "3b", 0, 0, 0.5], ["H", "18h", 0.1645, 0.8355, 0.9392]], "relaxed_in": "r²SCAN", "starting_structure": "a calculated one from the Alexandria database"}, "ground_state": {"method": "r²SCAN", "program": "dft", "energy_above_hull_meV_per_atom": 3, "band_gap_eV": 4.34, "band_gap_with_spin_orbit_eV": 4.34, "magnetic_order": "none"}, "notes_on_the_results": {"notes": ["With 2% less and more volume (steps of 0.02 in ln V), and the shape and atoms relaxed, the pressure changes by +0.90 and −0.87 GPa, which is a bulk modulus of 44.2 GPa. Each 1% of volume changes a by 0.18% and c by 0.65%.", "The r²SCAN gap changes by −17 meV when squeezed and by +15 meV when stretched, so dE/d ln V is 0.78 eV and dE/dP is −17.7 meV per GPa.", "The least direct gap changes by −12 meV when squeezed and by +12 meV when stretched, so its dE/d ln V is 0.61 eV and its dE/dP is −13.8 meV per GPa.", "A slope of under 1 eV in the volume is within the method's error, so even its sign is unsure."]}, "run_times": {"this_property": ["r²SCAN relaxation in a fixed cell, 7 runs (10 atoms, 448 k-points): from 4 s (1 step) to 13 s (5 steps) on 16 vCPUs (Intel Xeon), summing to 53 s.", "r²SCAN single point with band energies, 3 runs (10 atoms, 108 k-points, bands at 42 k-points): 7 to 9 s each on 4 vCPUs (Intel Xeon), summing to 25 s.", "Together these used 16 vCPU-minutes."]}}